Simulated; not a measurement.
{"formula": "MgIn2S4", "space_group": "Imma", "property": "the elastic constants, and the bulk, shear and Young's moduli", "method": {"name": "small strains, starting from the crystal as relaxed in rVV10", "program": "VASP 6.6.1", "run_in": "rVV10", "as_run": ["VASP strained the relaxed crystal, in rVV10."], "by_quantity": ["elastic constant C₁₁, elastic constant C₁₂, elastic constant C₁₃, elastic constant C₃₃, elastic constant C₄₄, elastic constant C₆₆: rVV10; in the model cell's axes, which needn't be the real crystal's"], "in_general": "The cell is strained slightly along each independent direction, its atoms are relaxed, and the elastic constants are read from the stresses, in the ground state's own method and magnetic order. The moduli are Hill's means for a dense polycrystal at 0 K. They say how a perfect crystal gives at first, and nothing of when it yields or breaks. Our DFT code, VASP or ABINIT gives the forces and stresses, and our own scripts fit the constants to them. Outside our DFT code they also relax the atoms, and they correct VASP's stress for its cutoff.", "caveats": ["The real crystal is a cubic spinel that is mostly inverse, with Mg and In mixed on the octahedral sites. This is an ordered model of the wholly inverse one, in Imma, whose a and b axes lie at 45° to the cube's."]}, "notes": ["VASP strained the relaxed crystal, in rVV10."], "values": {"bulk_modulus_in_GPa": 66, "shear_modulus_in_GPa": 25, "Young's_modulus_in_GPa": 66}, "structure": {"cell": {"a": 7.741, "b": 7.664, "c": 10.845}, "sites": [["Mg", "4a", 0, 0, 0], ["In", "4c", 0.25, 0.25, 0.25], ["In", "4e", 0, 0.25, 0.6152], ["S", "8h", 0, 0.0112, 0.24], ["S", "8i", 0.226, 0.25, 0.0075]], "relaxed_in": "rVV10", "starting_structure": "a guess, made by putting its elements into the structure of NiFe2O4 from the Materials Project"}, "notes_on_the_results": {"notes": ["Elastic constants in GPa (atoms relaxed under strains of about 1%, x along a and y in the plane of a and b): C₁₁ = 114, C₁₂ = 32.8, C₁₃ = 57.4, C₂₂ = 102, C₂₃ = 56.1, C₃₃ = 84.0, C₄₄ = 36.7, C₅₅ = 38.4, C₆₆ = 13.1.", "A polycrystal, by Hill's mean: bulk modulus 65.7 GPa, shear modulus 24.8 GPa, Young's modulus 66.1 GPa, Poisson's ratio 0.33."]}, "run_times": {"this_calculation": ["The learned potential PET-OMat, finite-difference Hessian to precondition DFT's relaxation, 7 runs (14 atoms): 7 to 12 s each on 4 vCPUs (AMD EPYC), summing to 67 s.", "VASP, rVV10 relaxation in a fixed cell for the elastic constants, 7 runs (14 atoms, 192 k-points): from 9.8 min (2 steps) to 23 min (3 steps) on 16 vCPUs (Intel Xeon), summing to 2.2 h.", "Together these used 35 vCPU-hours."]}}